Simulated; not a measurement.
{"formula": "Mg2CdO3", "space_group": "Cc", "property": "relaxed structure and formation energy", "method": {"name": "r²SCAN", "program": "dft", "known_error": "On oxides and halides in our tests, it missed measured formation enthalpies by 0.07 eV per atom and volumes by 1% on average. Its competing phases and elements may have used any of our builds. Put on one zero, their energies agreed within 0.13 meV per atom in nine of ten, but about one magnetic run in fifty ended in another state."}, "notes": ["A learned potential took the relaxation's first steps, and DFT finished it. No distortion of lower symmetry was looked for, except any that an order of spins or orbitals brings, so the crystal may be unstable against one.", "The hull is built from a list of measured and predicted phases of these elements, in the same method. Most of those were relaxed by a learned potential and then loosely by DFT, which in a few left the potential's cell as it was.", "A label such as Mg1 counts that element's sites, in the structure's order.", "The formation energy is relative to hcp Mg, hcp Cd and O₂ molecules.", "The gap of an oxide of Zn, Cd, In or tetravalent Sn in r²SCAN is often half the real one."], "values": {"formation_energy_eV_per_atom": -2.275, "energy_above_hull_meV_per_atom": 126, "cohesive_energy_eV_per_atom": 4.44, "band_gap_eV": 2.24, "gap_is_direct": false, "least_direct_gap_eV": 2.27, "density_g_per_cm3": 4.4, "volume_Å3_per_atom": 13.14, "magnetic_order": "none", "dimensions_of_bonding": 3, "is_polar": true, "nearest_neighbours_Å": {"Mg–O": 1.96, "Cd–O": 2.19}, "neighbours": {"Mg1": "4 O (1 at 1.96 and 3 at 1.98 Å) [MgO₄ tetrahedron, angles 103 to 114°]", "Mg2": "4 O (1 at 1.96, 1 at 1.98 and 2 at 1.99 Å) [MgO₄ tetrahedron, angles 107 to 115°]", "Cd": "4 O (3 at 2.19 and 1 at 2.20 Å) [CdO₄ tetrahedron, angles 104 to 114°]", "O1": "2 Mg at 1.96 Å (119° apart) and 2 Cd at 2.19 Å", "O2": "3 Mg (1 at 1.98 and 2 at 1.99 Å) and 1 Cd at 2.20 Å", "O3": "3 Mg at 1.98 Å and 1 Cd at 2.19 Å"}, "shortest_distances_of_other_pairs_Å": {"Mg–Mg": 3.29, "Mg–Cd": 3.3, "Cd–Cd": 3.35}, "lowest_mixture_of_other_formulas": [{"formula": "MgO", "space_group": "Fm-3m", "share_of_atoms": 0.667, "formation_energy_eV_per_atom": -2.973, "structure_is_from": "the Materials Project"}, {"formula": "CdO", "space_group": "Fm-3m", "share_of_atoms": 0.333, "formation_energy_eV_per_atom": -1.257, "structure_is_from": "the Materials Project"}], "energy_above_that_mixture_meV_per_atom": 126}, "structure": {"cell": {"a": 5.773, "b": 10.069, "c": 5.73, "beta": 108.78}, "sites": [["Mg", "4a", 0, 0.0827, 0], ["Mg", "4a", 0.0006, 0.2448, 0.4994], ["Cd", "4a", 0.0028, 0.4135, 0.0071], ["O", "4a", 0.3568, 0.0992, 0.1043], ["O", "4a", 0.362, 0.2666, 0.6335], ["O", "4a", 0.4041, 0.4187, 0.1359]], "relaxed_in": "r²SCAN", "before_relaxation": {"source": "a calculated one from the Alexandria database", "space_group": "Cc", "cell": {"a": 5.854, "b": 10.193, "c": 5.81, "beta": 108.94}, "sites": [["Mg", "4a", 0, 0.0826, 0], ["Mg", "4a", 0.0019, 0.2449, 0.4997], ["Cd", "4a", 0.0036, 0.4131, 0.0062], ["O", "4a", 0.3567, 0.0991, 0.1028], ["O", "4a", 0.3628, 0.2669, 0.634], ["O", "4a", 0.4055, 0.4185, 0.1361]]}}, "notes_on_the_results": {"notes": ["Through its 4 O, each Mg shares corners with 7 Mg (Mg–O–Mg 112 to 119°) and 5 Cd. Through its 4 O, Cd shares corners with 10 Mg and 2 Cd (Cd–O–Cd 100°).", "Another structure of this formula, one from OQMD in space group P-3m1, lies 72 meV per atom below the crystal. That structure has a formation energy of −2.347 eV per atom and 10.5 Å³ per atom, and is listed with 6 atoms in its primitive cell. On its own mesh of k-points, that structure's gap is 2.7 eV in r²SCAN.", "No moments survive from a start with parallel spins.", "The band gap is indirect, from the zone-boundary point k = (0, 1, 0) to Γ. The least direct gap lies at Γ. Here k is in the reciprocal axes of the conventional cell."]}, "run_times": {"relaxation_and_ground_state": ["The learned potential PET-MAD, first guess at the structure, which DFT may not use (12 atoms): 11 s on 4 vCPUs (Intel Xeon).", "r²SCAN single point, 2 runs (12 atoms): 24 s (4×4×4 k-mesh, spin-polarised) and 26 s (294 k-points) on 4 vCPUs (AMD EPYC).", "r²SCAN relaxation (12 atoms, 4×4×4 k-mesh, 4 steps): 14 s on 4 vCPUs (AMD EPYC).", "r²SCAN single point with band energies (12 atoms, 4×4×4 k-mesh, bands at 137 k-points): 10 s on 16 vCPUs (AMD EPYC).", "r²SCAN single point with band energies (12 atoms, 4×4×4 k-mesh, bands at 20 k-points): 26 s on 4 vCPUs (Intel Xeon).", "Together these used 9.4 vCPU-minutes."]}}